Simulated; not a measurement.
{"formula": "FeTi2O5", "space_group": "Cmcm", "property": "shifts of the vibrations at Γ with pressure", "method": {"name": "harmonic modes at Γ, from force constants by displacements in r²SCAN+U, in cells with 2% less and more volume, with the shape and atoms relaxed, in the same magnetic order", "program": "The DFT code, with our own scripts for the modes and their slopes", "known_error": "We haven't tested a magnet's slopes against measurement, but in 14 insulators without moments, half of 62 measured slopes, all under 10 cm⁻¹ per GPa, were met within 0.4."}, "notes": ["A Grüneisen parameter is −d ln ν/d ln V, and a slope is that times the frequency over the bulk modulus, both at zero pressure and 0 K.", "In our tests, two codes' Grüneisen parameters differed by up to 0.15 for lines above 170 cm⁻¹, and mostly by up to 0.4 for those from 90 to 150, and none under 90 was compared. For a line near 90 cm⁻¹ that pressure softens fast, they were −5.9 and −4.4.", "Polar modes are taken at their transverse frequencies.", "The magnetic order lowers the symmetry, and so splits some lines. Their means are given.", "The remaining notes are on the crystal's structure and ground state.", "In our tests on oxides, the gap in r²SCAN with a U missed measured ones by 0.5 eV on average, and was about as often too wide as too narrow.", "r²SCAN+U can choose the wrong magnetic order, or give one to a crystal that really has none."], "structure": {"cell": {"a": 3.738, "b": 9.823, "c": 10.126}, "sites": [["Fe", "4c", 0, 0.1923, 0.25], ["Ti", "8f", 0, 0.1337, 0.5665], ["O", "4c", 0, 0.7934, 0.25], ["O", "8f", 0, 0.0456, 0.1117], ["O", "8f", 0, 0.3138, 0.0583]], "relaxed_in": "r²SCAN+U (U = 2.5 eV on Fe and 1.4 eV on Ti)", "starting_structure": "a calculated one from the Materials Project"}, "values": {"highest_mode_slope_cm-1_per_GPa": 4.7, "highest_mode_gruneisen_parameter": 1.13, "least_gruneisen_parameter_of_modes_from_50_cm-1": -0.8, "modes": [{"frequency_cm-1": 101, "symmetry": "Au", "allowed_in": "neither Raman nor infrared", "gruneisen_parameter": -0.6, "slope_cm-1_per_GPa": -0.3, "kinetic_energy_and_motion": "Ti 65%, O 35%"}, {"frequency_cm-1": 107, "symmetry": "B1u", "allowed_in": "infrared", "gruneisen_parameter": 1.1, "slope_cm-1_per_GPa": 0.6, "kinetic_energy_and_motion": "Ti 62%, O 33%"}, {"frequency_cm-1": 131, "symmetry": "B1g", "allowed_in": "Raman", "gruneisen_parameter": 0.4, "slope_cm-1_per_GPa": 0.3, "kinetic_energy_and_motion": "Fe 83%"}, {"frequency_cm-1": 161, "symmetry": "B3u", "allowed_in": "infrared", "gruneisen_parameter": 0.6, "slope_cm-1_per_GPa": 0.5, "kinetic_energy_and_motion": "Fe 67%, Ti 24%"}, {"frequency_cm-1": 162, "symmetry": "B2g", "allowed_in": "Raman", "gruneisen_parameter": -0.2, "slope_cm-1_per_GPa": -0.2, "kinetic_energy_and_motion": "O 67%, Ti 33%"}, {"frequency_cm-1": 163, "symmetry": "Ag", "allowed_in": "Raman", "gruneisen_parameter": 1.8, "slope_cm-1_per_GPa": 1.6, "kinetic_energy_and_motion": "Fe 71%, O 16%"}, {"frequency_cm-1": 167, "symmetry": "B1g", "allowed_in": "Raman", "gruneisen_parameter": -0.2, "slope_cm-1_per_GPa": -0.2, "kinetic_energy_and_motion": "O 65%, Ti 31%"}, {"frequency_cm-1": 170, "symmetry": "B3g", "allowed_in": "Raman", "gruneisen_parameter": 2.11, "slope_cm-1_per_GPa": 1.9, "kinetic_energy_and_motion": "Fe 51%, Ti 48%"}, {"frequency_cm-1": 205, "symmetry": "B2g", "allowed_in": "Raman", "gruneisen_parameter": 0.11, "slope_cm-1_per_GPa": 0.1, "kinetic_energy_and_motion": "Ti 65%, O 35%"}, {"frequency_cm-1": 209, "symmetry": "B1g", "allowed_in": "Raman", "gruneisen_parameter": 0.36, "slope_cm-1_per_GPa": 0.4, "kinetic_energy_and_motion": "Ti 58%, O 37%"}, {"frequency_cm-1": 215, "symmetry": "B3g", "allowed_in": "Raman", "gruneisen_parameter": 1.49, "slope_cm-1_per_GPa": 1.7, "kinetic_energy_and_motion": "Ti 37%, Fe 33%, O 31%"}, {"frequency_cm-1": 223, "symmetry": "B2u", "allowed_in": "infrared", "gruneisen_parameter": 1.8, "slope_cm-1_per_GPa": 2.2, "kinetic_energy_and_motion": "Ti 50%, O 44%"}, {"frequency_cm-1": 227, "symmetry": "B1u", "allowed_in": "infrared", "gruneisen_parameter": 2.82, "slope_cm-1_per_GPa": 3.5, "kinetic_energy_and_motion": "Fe 56%, O 40%"}, {"frequency_cm-1": 259, "symmetry": "B2u", "allowed_in": "infrared", "gruneisen_parameter": 1.55, "slope_cm-1_per_GPa": 2.2, "kinetic_energy_and_motion": "Fe 59%, O 32%"}, {"frequency_cm-1": 269, "symmetry": "B1u", "allowed_in": "infrared", "gruneisen_parameter": 2.89, "slope_cm-1_per_GPa": 4.2, "kinetic_energy_and_motion": "O 64%, Ti 35%; stretches Ti–O"}, {"frequency_cm-1": 275, "symmetry": "Ag", "allowed_in": "Raman", "gruneisen_parameter": 2.0, "slope_cm-1_per_GPa": 3.0, "kinetic_energy_and_motion": "Ti 86%"}, {"frequency_cm-1": 276, "symmetry": "Au", "allowed_in": "neither Raman nor infrared", "gruneisen_parameter": -0.8, "slope_cm-1_per_GPa": -1.2, "kinetic_energy_and_motion": "O 76%, Ti 24%"}, {"frequency_cm-1": 283, "symmetry": "B3u", "allowed_in": "infrared", "gruneisen_parameter": -0.69, "slope_cm-1_per_GPa": -1.1, "kinetic_energy_and_motion": "O 80%, Ti 20%"}, {"frequency_cm-1": 286, "symmetry": "B3g", "allowed_in": "Raman", "gruneisen_parameter": 1.53, "slope_cm-1_per_GPa": 2.4, "kinetic_energy_and_motion": "O 67%, Ti 31%"}, {"frequency_cm-1": 302, "symmetry": "Ag", "allowed_in": "Raman", "gruneisen_parameter": 1.18, "slope_cm-1_per_GPa": 1.9, "kinetic_energy_and_motion": "O 86%"}, {"frequency_cm-1": 320, "symmetry": "B2u", "allowed_in": "infrared", "gruneisen_parameter": 1.91, "slope_cm-1_per_GPa": 3.3, "kinetic_energy_and_motion": "O 59%, Ti 38%; stretches Ti–O"}, {"frequency_cm-1": 321, "symmetry": "B1u", "allowed_in": "infrared", "gruneisen_parameter": 1.72, "slope_cm-1_per_GPa": 3.0, "kinetic_energy_and_motion": "O 62%, Ti 25%"}, {"frequency_cm-1": 336, "symmetry": "B2u", "allowed_in": "infrared", "gruneisen_parameter": 1.03, "slope_cm-1_per_GPa": 1.9, "kinetic_energy_and_motion": "O 93%"}, {"frequency_cm-1": 348, "symmetry": "Ag", "allowed_in": "Raman", "gruneisen_parameter": 1.41, "slope_cm-1_per_GPa": 2.7, "kinetic_energy_and_motion": "O 76%, Fe 18%"}, {"frequency_cm-1": 364, "symmetry": "B3g", "allowed_in": "Raman", "gruneisen_parameter": 1.44, "slope_cm-1_per_GPa": 2.9, "kinetic_energy_and_motion": "O 59%, Ti 31%"}, {"frequency_cm-1": 384, "symmetry": "B3u", "allowed_in": "infrared", "gruneisen_parameter": 3.35, "slope_cm-1_per_GPa": 7.0, "kinetic_energy_and_motion": "O 82%; stretches Ti–O"}, {"frequency_cm-1": 408, "symmetry": "Ag", "allowed_in": "Raman", "gruneisen_parameter": 1.21, "slope_cm-1_per_GPa": 2.7, "kinetic_energy_and_motion": "O 66%, Ti 31%; stretches Ti–O"}, {"frequency_cm-1": 416, "symmetry": "B1g", "allowed_in": "Raman", "gruneisen_parameter": 2.38, "slope_cm-1_per_GPa": 5.4, "kinetic_energy_and_motion": "O 91%"}, {"frequency_cm-1": 429, "symmetry": "B2u", "allowed_in": "infrared", "gruneisen_parameter": 1.01, "slope_cm-1_per_GPa": 2.4, "kinetic_energy_and_motion": "O 77%, Ti 21%"}, {"frequency_cm-1": 430, "symmetry": "B1u", "allowed_in": "infrared", "gruneisen_parameter": 1.61, "slope_cm-1_per_GPa": 3.8, "kinetic_energy_and_motion": "O 79%, Ti 20%; stretches Ti–O"}, {"frequency_cm-1": 451, "symmetry": "B3g", "allowed_in": "Raman", "gruneisen_parameter": 1.2, "slope_cm-1_per_GPa": 2.9, "kinetic_energy_and_motion": "O 94%; stretches Ti–O"}, {"frequency_cm-1": 465, "symmetry": "Au", "allowed_in": "neither Raman nor infrared", "gruneisen_parameter": 3.25, "slope_cm-1_per_GPa": 8.2, "kinetic_energy_and_motion": "O 89%; stretches Ti–O"}, {"frequency_cm-1": 482, "symmetry": "B3g", "allowed_in": "Raman", "gruneisen_parameter": 0.53, "slope_cm-1_per_GPa": 1.4, "kinetic_energy_and_motion": "O 69%, Ti 31%"}, {"frequency_cm-1": 486, "symmetry": "Ag", "allowed_in": "Raman", "gruneisen_parameter": 1.17, "slope_cm-1_per_GPa": 3.1, "kinetic_energy_and_motion": "O 99%; stretches Ti–O"}, {"frequency_cm-1": 503, "symmetry": "Ag", "allowed_in": "Raman", "gruneisen_parameter": 0.59, "slope_cm-1_per_GPa": 1.6, "kinetic_energy_and_motion": "O 51%, Ti 48%"}, {"frequency_cm-1": 504, "symmetry": "B3u", "allowed_in": "infrared", "gruneisen_parameter": 2.39, "slope_cm-1_per_GPa": 6.6, "kinetic_energy_and_motion": "O 94%; stretches Ti–O"}, {"frequency_cm-1": 553, "symmetry": "B1u", "allowed_in": "infrared", "gruneisen_parameter": 1.46, "slope_cm-1_per_GPa": 4.4, "kinetic_energy_and_motion": "O 94%; stretches Ti–O"}, {"frequency_cm-1": 603, "symmetry": "B3g", "allowed_in": "Raman", "gruneisen_parameter": 1.48, "slope_cm-1_per_GPa": 4.8, "kinetic_energy_and_motion": "O 87%; stretches Ti–O"}, {"frequency_cm-1": 612, "symmetry": "B2g", "allowed_in": "Raman", "gruneisen_parameter": 1.96, "slope_cm-1_per_GPa": 6.5, "kinetic_energy_and_motion": "O 98%; stretches Ti–O"}, {"frequency_cm-1": 621, "symmetry": "B1g", "allowed_in": "Raman", "gruneisen_parameter": 1.88, "slope_cm-1_per_GPa": 6.3, "kinetic_energy_and_motion": "O 98%; stretches Ti–O"}, {"frequency_cm-1": 634, "symmetry": "B2u", "allowed_in": "infrared", "gruneisen_parameter": 1.04, "slope_cm-1_per_GPa": 3.6, "kinetic_energy_and_motion": "O 75%, Ti 25%; stretches Ti–O"}, {"frequency_cm-1": 692, "symmetry": "B1u", "allowed_in": "infrared", "gruneisen_parameter": 1.1, "slope_cm-1_per_GPa": 4.1, "kinetic_energy_and_motion": "O 92%; stretches Ti–O"}, {"frequency_cm-1": 727, "symmetry": "B2u", "allowed_in": "infrared", "gruneisen_parameter": 1.12, "slope_cm-1_per_GPa": 4.4, "kinetic_energy_and_motion": "O 86%; stretches Ti–O"}, {"frequency_cm-1": 742, "symmetry": "B3g", "allowed_in": "Raman", "gruneisen_parameter": 1.1, "slope_cm-1_per_GPa": 4.5, "kinetic_energy_and_motion": "O 93%; stretches Ti–O"}, {"frequency_cm-1": 764, "symmetry": "Ag", "allowed_in": "Raman", "gruneisen_parameter": 1.13, "slope_cm-1_per_GPa": 4.7, "kinetic_energy_and_motion": "O 92%; stretches Ti–O"}], "bulk_modulus_GPa": 184, "percent_change_of_axes_for_1_percent_of_volume": {"a": 0.25, "b": 0.34, "c": 0.41}}, "ground_state": {"method": "r²SCAN+U", "program": "dft", "energy_above_hull_meV_per_atom": 2, "magnetic_order": "antiferromagnetic"}, "notes_on_the_results": {"notes": ["A separate calculation of its harmonic spectrum, by frozen waves, found no imaginary mode at its own wavevectors."]}, "run_times": {"this_property": ["r²SCAN+U relaxation in a fixed cell, 7 runs (32 atoms, 96 k-points, spin-polarised): from 38 s (2 steps) to 90 s (4 steps) on 16 vCPUs (AMD EPYC), summing to 8.1 min.", "r²SCAN+U finite-difference Γ-point phonons with their ground state, 3 runs (32 atoms, 81 k-points, spin-polarised): 24 to 30 min each on 16 vCPUs (AMD EPYC), summing to 79 min.", "Together these used 23 vCPU-hours."]}}